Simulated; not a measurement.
{"formula": "SrCa2AsN", "space_group": "P4/mmm", "property": "dielectric response", "method": {"name": "r²SCAN perturbation theory, at 0 K", "program": "dft", "known_error": "In our tests against measurements, in r²SCAN, electronic permittivities of main-group and closed-shell compounds were typically 4% too high (65 crystals)."}, "notes": ["In our tests on crystals that have gaps under 1.5 eV and no Pb or Bi, the electronic permittivity was up to 40% off.", "The indices and the reflectance, at normal incidence, hold well below the gap and above the vibrations, and the polarisability is by Clausius and Mossotti's relation. A single permittivity is a mean over directions, and the single index and the reflectance follow from the mean electronic permittivity. The principal indices are listed lowest first, and the birefringence is their spread.", "Tensors have x along a and y in the plane of a and b, and a Born tensor is that of the atom at its site's listed position, with a row for each direction of the field.", "The listed frequencies are harmonic, at Γ and transverse, with each degenerate set given once. Stability away from Γ wasn't calculated."], "caution": "Some of these results are doubtful; see the notes after them.", "values": {"static_permittivity": null, "electronic_permittivity": 8.01, "ionic_permittivity": null, "refractive_index": 2.83, "principal_refractive_indices": [2.769, 2.769, 2.949], "birefringence": 0.18, "reflectance_below_the_gap": 0.228, "electronic_polarisability_Å3_per_formula_unit": 19.2, "static_permittivity_tensor": null, "electronic_permittivity_tensor": [[7.67, 0, 0], [0, 7.67, 0], [0, 0, 8.69]], "born_charges_e": [{"site": "Sr", "mean": 2.34, "tensor": [[2.37, 0, 0], [0, 2.37, 0], [0, 0, 2.28]]}, {"site": "Ca", "mean": 2.55, "tensor": [[2.36, 0, 0], [0, 2.57, 0], [0, 0, 2.71]]}, {"site": "As", "mean": -3.24, "tensor": [[-3.13, 0, 0], [0, -3.13, 0], [0, 0, -3.47]]}, {"site": "N", "mean": -4.2, "tensor": [[-4.17, 0, 0], [0, -4.17, 0], [0, 0, -4.24]]}], "infrared_active_frequencies_cm-1": [32, 84, 107, 208, 245, 327, 347], "permittivity_that_each_adds": null, "other_optical_frequencies_cm-1": [94], "highest_polar_longitudinal_frequency_cm-1": 443}, "structure": {"cell": {"a": 4.767, "c": 5.061}, "sites": [["Sr", "1a", 0, 0, 0], ["Ca", "2e", 0, 0.5, 0.5], ["As", "1c", 0.5, 0.5, 0], ["N", "1b", 0, 0, 0.5]], "relaxed_in": "r²SCAN", "starting_structure": "a calculated one from the Alexandria database"}, "ground_state": {"method": "r²SCAN", "program": "dft", "energy_above_hull_meV_per_atom": 32, "magnetic_order": "none"}, "notes_on_the_results": {"notes": ["The least direct gap is only 0.66 eV in r²SCAN, whose gaps are usually too narrow, so the electronic permittivity and the figures that grow with it may be too large. In our tests r²SCAN's ε∞ was 7% above measurement in GaAs, but 29% in Cu₂O, whose band edge has d states.", "The static permittivity is too unsure to count as a result. It rests on a polar vibration so soft, at 32 cm⁻¹, that a small error in the forces would change it by more than a fifth. As calculated, the static permittivity would be 28.7 in the plane of a and b and 221 along c, with a mean of 92.7. The polar vibrations' mean frequency, weighted by what each adds and taken over inverse squares, is only roughly 35 cm⁻¹.", "The lowest optical vibration's kinetic energy is 66% As and 27% Ca, and the highest one's 94% N.", "The structure's symmetry forbids piezoelectricity.", "The remaining notes are on the crystal's structure and ground state.", "At its size, the gap in r²SCAN is typically 20 to 40% too narrow, by our tests, and can be under half the real one."]}, "run_times": {"this_property": ["r²SCAN DFPT Γ-point phonons, permittivity and Born charges with their ground state (5 atoms, 320 k-points, further k-points of its own for the field's response): 41 s on 16 vCPUs (Intel Xeon).", "r²SCAN DFPT Γ-point phonons with their ground state (5 atoms, 1,296 k-points): 46 s on 16 vCPUs (Intel Xeon).", "Together these used 23 vCPU-minutes."]}}